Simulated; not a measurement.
{"formula": "La5AgS8", "space_group": "I-4", "property": "refractive index and optical absorption", "method": {"name": "r²SCAN by independent particles, moved to HSE06's gap, without excitons, local fields, phonons or spin–orbit coupling", "program": "dft", "known_error": "In our tests on 54 crystals with direct gaps over 1.2 eV, it missed the refractive index measured below the gap by 3% on average, while Abbe numbers were about a quarter too high, and absorption near the edge was often only half the measured."}, "notes": ["r²SCAN misplaces the f levels of La, so the transitions from or to them are unreliable.", "The onsets share the error of HSE06's gap. In our tests on 80 compounds of Cu or Ag, HSE06 missed the measured gap by 0.35 eV on average, and was usually too narrow.", "The remaining notes are on the crystal's structure and ground state.", "r²SCAN puts Cu's and Ag's filled d levels too high, so such a compound's gap is typically 0.6 to 1.1 eV too narrow, and can close."], "caution": "Some of these results are doubtful; see the notes after them.", "structure": {"cell": {"a": 8.705, "c": 8.793}, "sites": [["Ag", "2a", 0, 0, 0], ["La", "2c", 0, 0.5, 0.25], ["La", "8g", 0.1331, 0.2508, 0.6322], ["S", "8g", 0.0677, 0.319, 0.9534], ["S", "8g", 0.0773, 0.1829, 0.3165]], "relaxed_in": "r²SCAN", "starting_structure": "a calculated one from the Materials Project"}, "values": {"refractive_index_at_long_wavelengths": 2.65, "electronic_permittivity": 7.05, "refractive_index_at_589_nm": 2.86, "refractive_index_at_589_nm_by_polarisation": {"across c": 2.87, "along c": 2.84}, "birefringence_at_long_wavelengths": 0.009, "birefringence_at_589_nm": 0.025, "abbe_number": null, "onset_of_direct_absorption_at_1_per_μm_eV": 2.86, "onset_above_band_gap_eV": 0.42, "onset_of_direct_absorption_at_10_per_μm_eV": 3.27, "direct_absorption_at_589_nm_per_μm": 0, "efficiency_of_an_ideal_solar_cell_0.5_μm_thick_by_direct_absorption_percent": 5.3}, "ground_state": {"method": "r²SCAN", "program": "dft", "energy_above_hull_meV_per_atom": 28, "magnetic_order": "none"}, "notes_on_the_results": {"notes": ["Every transition is moved up by 0.50 eV, which makes the least direct gap 2.81 eV, as in HSE06. The band gap in HSE06 is 2.44 eV, and without phonons nothing is absorbed between the two.", "The transition across r²SCAN's least direct gap, at Γ, is weak: its Kane energy 2|p|²/m is 0.54 eV, as a mean over polarisations (0.81 across c and 0.00 along c). That is summed over the 2 transitions within about 0.03 eV of the lowest. The first transition at that point whose mean Kane energy is 1 eV or more lies 0.44 eV higher.", "The polarisations' onsets lie close together: their spread, from where one reaches 1 per μm to where all do, is 0.03 eV.", "Up to 10 eV, the mean ε₂, smoothed, has a peak of 9.9 at 6.3 eV.", "The mean index rises by 0.2012 from 656 to 486 nm, for an Abbe number of 9.3, which doesn't count, since with phonons the crystal would absorb some of that light across its indirect gap.", "Sunlight (AM1.5G) offers 7.0 mA/cm² above the band gap of 2.44 eV, of which a film 500 nm thick on a mirror, with no reflection at its front, absorbs 2.8 by direct transitions. With only the radiative loss of a perfect absorber with that gap, a film's efficiency would be 5.3%. With so indirect a gap a real film also absorbs with a phonon's help, as silicon does, and could be far more efficient."]}, "run_times": {"this_property": ["HSE06 single point with band energies (14 atoms, 3×3×3 k-mesh, bands at 5 k-points): 28 s on 16 vCPUs (AMD EPYC).", "r²SCAN single point with independent-particle optics, 2 runs (14 atoms, 4×4×4 k-mesh): 33 s (1 k-point for the optics, 85 empty bands) and 9.8 min (122 empty bands) on 4 vCPUs (AMD EPYC).", "Together these used 49 vCPU-minutes."]}}